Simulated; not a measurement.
{"formula": "Li2CuHgCl6", "space_group": "P1", "property": "relaxed structure and formation energy", "method": {"name": "r²SCAN", "program": "dft", "known_error": "On oxides and halides in our tests, it missed measured formation enthalpies by 0.07 eV per atom and volumes by 1% on average. Its competing phases and elements may have used any of our builds. Put on one zero, their energies agreed within 0.13 meV per atom in nine of ten, but about one magnetic run in fifty ended in another state."}, "notes": ["The values with spin–orbit coupling rest on a further run, with no atom moved and the spins started along c. All the others leave it out.", "The hull is built from a list of measured and predicted phases of these elements, in the same method. Most of those were relaxed by a learned potential and then loosely by DFT, which in a few left the potential's cell as it was.", "In our tests the cohesive energies of 22 transition metals missed by 0.4 eV per atom on average, and a compound carries its elements' errors in proportion.", "A label such as Li1 counts that element's sites, in the structure's order.", "The formation energy is relative to bcc Li, fcc Cu, solid Hg and Cl₂ molecules.", "Our list of phases has no other structure of this formula, so none was compared.", "r²SCAN binds monovalent Cu in halides too weakly against divalent Cu and the metal, by 0.3 to 0.5 eV for each Cu atom in our tests against measurement. So it makes the real CuCl, CuBr and CuI unstable, and halides with less Cu too stable.", "Its gap is called direct or indirect in the zone of the magnetic cell, which is twice as large as the crystal's primitive cell and folds its bands.", "r²SCAN can choose the wrong magnetic order, or give one to a crystal that really has none."], "caution": "Some of these results are doubtful; see the notes after them.", "values": {"formation_energy_eV_per_atom": -1.252, "energy_above_hull_meV_per_atom": 41, "cohesive_energy_eV_per_atom": 2.78, "band_gap_eV": 1.21, "gap_is_direct": false, "least_direct_gap_eV": 1.26, "density_g_per_cm3": 3.71, "volume_Å3_per_atom": 21.94, "magnetic_order": "antiferromagnetic", "kind_of_order_is_decided_in_this_method": true, "net_moment_μB_per_formula_unit": 0.0, "formation_energy_with_spin_orbit_eV_per_atom": -1.251, "band_gap_with_spin_orbit_eV": 1.2, "dimensions_of_bonding": 3, "is_polar": true, "nearest_neighbours_Å": {"Cu–Cl": 2.27, "Hg–Cl": 2.37, "Li–Cl": 2.43}, "neighbours": {"Li1": "5 Cl at 2.44 to 2.65 Å [LiCl₅ square pyramid]", "Li2": "6 Cl (5 at 2.43 to 2.76 and 1 at 3.13 Å) [LiCl₆ octahedron, uneven bonds, angles 72 to 106°]", "Cu": "6 Cl (4 at 2.27 to 2.30, 1 at 2.83 and 1 at 3.18 Å) [CuCl₆ octahedron, uneven bonds, angles 86 to 95°]", "Hg": "6 Cl (2 at 2.37 to 2.40 and 4 at 2.88 to 2.99 Å, the nearest two 171° apart)", "Cl1 and Cl6": "1 Cu at 2.30 Å, 2 Li at 2.44 to 2.60 Å and 1 Hg at 2.88 to 2.99 Å", "Cl2": "1 Hg at 2.40 Å, 2 Li at 2.56 and 2.65 Å and 1 Cu at 3.18 Å", "Cl3": "1 Cu at 2.30 Å, 2 Li at 2.45 and 2.76 Å and 1 Hg at 2.93 Å", "Cl4": "1 Cu at 2.27 Å, 1 Li at 2.43 Å and 1 Hg at 2.99 Å", "Cl5": "1 Hg at 2.37 Å, 2 Li at 2.49 and 3.13 Å and 1 Cu at 2.83 Å"}, "shortest_distances_of_other_pairs_Å": {"Li–Cu": 3.44, "Li–Hg": 3.53}, "lowest_mixture_of_other_formulas": [{"formula": "LiCl", "space_group": "Fm-3m", "share_of_atoms": 0.4, "formation_energy_eV_per_atom": -2.071, "structure_is_from": "the Materials Project"}, {"formula": "CuCl2", "space_group": "C2/m", "share_of_atoms": 0.3, "formation_energy_eV_per_atom": -0.755, "structure_is_from": "the Materials Project"}, {"formula": "HgCl2", "space_group": "Pnma", "share_of_atoms": 0.3, "formation_energy_eV_per_atom": -0.796, "structure_is_from": "the Materials Project"}], "energy_above_that_mixture_meV_per_atom": 41}, "structure": {"cell": {"a": 6.225, "b": 6.476, "c": 6.717, "alpha": 68.93, "beta": 65.59, "gamma": 66.12}, "sites": [["Li", "1a", 0, 0, 0], ["Li", "1a", 0.4128, 0.5778, 0.5247], ["Cu", "1a", 0.6524, 0.7178, 0.9475], ["Hg", "1a", 0.1452, 0.2393, 0.4155], ["Cl", "1a", 0.276, 0.6622, 0.1789], ["Cl", "1a", 0.3483, 0.1766, 0.6776], ["Cl", "1a", 0.6028, 0.9184, 0.1923], ["Cl", "1a", 0.6947, 0.4997, 0.7262], ["Cl", "1a", 0.8889, 0.2999, 0.2061], ["Cl", "1a", 1.01, 0.8147, 0.7251]], "relaxed_in": "r²SCAN", "before_relaxation": {"source": "a calculated one from the Alexandria database", "space_group": "P1", "cell": {"a": 6.353, "b": 6.693, "c": 6.778, "alpha": 73.1, "beta": 66.19, "gamma": 70.09}, "sites": [["Li", "1a", 0, 0, 0], ["Li", "1a", 0.3881, 0.6579, 0.4825], ["Cu", "1a", 0.6502, 0.7669, 0.9084], ["Hg", "1a", 0.1153, 0.2994, 0.3851], ["Cl", "1a", 0.2822, 0.7047, 0.1309], ["Cl", "1a", 0.3328, 0.2721, 0.6094], ["Cl", "1a", 0.6079, 0.9406, 0.1707], ["Cl", "1a", 0.6804, 0.5744, 0.6689], ["Cl", "1a", 0.9098, 0.3257, 0.1519], ["Cl", "1a", 0.9982, 0.8769, 0.6915]]}}, "notes_on_the_results": {"notes": ["DFT reaches this structure both by itself and after a learned potential has taken the relaxation's first steps. No distortion of lower symmetry was looked for, except any that an order of spins or orbitals brings, so the crystal may be unstable against one.", "The lowest orders that were compared lie within 1 meV per magnetic atom of each other, so in this method the crystal would order only below about 10 K, if at all, unless other pairs of spins couple more strongly.", "The crystal's relaxation moved far from the starting structure.", "Through its 5 Cl, Li1 shares edges with 2 Cu and 1 Hg, and corners with 5 Li (Li–Cl–Li 118 to 139°), 1 Cu and 3 Hg. Through its 6 Cl, Li2 shares a face with 1 Cu, edges with 3 Hg, and corners with 5 Li (Li–Cl–Li 118 to 139°) and 3 Cu. Through its 6 Cl, Cu shares a face with 1 Li, edges with 2 Li, and corners with 4 Li and 6 Hg. Through its 6 Cl, Hg shares edges with 4 Li, and corners with 3 Li and 6 Cu.", "Without a U, the gap in r²SCAN of a compound with moments on an open d shell can be several times too narrow."]}, "run_times": {"relaxation_and_ground_state": ["The learned potential PET-MAD, first guess at the structure, which DFT may not use (10 atoms): 11 s on 4 vCPUs (AMD EPYC).", "r²SCAN single point, 7 runs (10 atoms, 48 k-points): from 5 s (light settings) to 11 s (spin-polarised) on 4 vCPUs (AMD EPYC), summing to 62 s.", "r²SCAN single point, 16 runs (spin-polarised): from 8 s (20 atoms, 24 k-points, light settings) to 34 s (20 atoms, 108 k-points) on 16 vCPUs, summing to 4.7 min.", "r²SCAN relaxation, 5 runs (spin-polarised): from 7 s (20 atoms, 24 k-points, 2 steps) to 29 s (20 atoms, 24 k-points, 8 steps) on 16 vCPUs, summing to 80 s.", "r²SCAN single point with band energies, 3 runs (20 atoms, spin-polarised): from 11 s (18 k-points, bands at 14 k-points) to 75 s (108 k-points, bands at 113 k-points) on 16 vCPUs (Intel Xeon), summing to 2.6 min.", "r²SCAN+SOC single point with band energies (20 atoms, 18 k-points, bands at 14 k-points): 50 s on 16 vCPUs (Intel Xeon).", "Together these used 2.6 vCPU-hours."]}}